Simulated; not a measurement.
{"material": "amorphous As₄₃Se₅₇", "nominal_atomic_percent": {"As": 43.0, "Se": 57.0}, "how_its_cells_were_made": "A learned potential (a NEP) cooled 6 melts of about 100 atoms (starting temperature 1200 K) at 0.7 K/ps, under 0.3 GPa, and another, PET-MAD, annealed them. VASP, in r²SCAN+rVV10 without spin, then relaxed each glass's atoms and volume at 0 K. The melts were cooled under a load, which was chosen to bring six trial glasses near their measured densities. So fast a quench leaves more disorder than a real glass has, and the composition may really crystallise or unmix.", "cells": 6, "density": {"method": "The volume that VASP's r²SCAN+rVV10 gave after the learned potential's quench.", "known_error": "It was about 4% under the measured density in 32 chalcogenide glasses and films.", "g_per_cm3": 4.44}, "thermal_conductivity": {"method": "Calculated by the harmonic theory of Allen and Feldman, in r²SCAN+rVV10 without spin, by our plane-wave PAW DFT code. That relaxed each cell's atoms again at its volume, to 0.003 eV/Å, and found its force constants by perturbation theory, at 300 eV and Γ. They were interpolated to 4×4×4 wavevectors, with the long-ranged forces of the Born charges. Those forces are left out in cell 3, where the filled and empty levels at that k-point, which may be a defect's, lie within 0.5 eV, and the levels there are smeared by 0.05 eV. A mode's diffusivity sums its couplings to the others by the heat flux, and we gave that sum's delta function a Gaussian's standard deviation of 0.38 to 0.4 meV, which is four spacings of the lower half of the modes. The modes have Bose–Einstein statistics, and the structure is frozen at every temperature. Anharmonicity, the long free paths of sound waves, any electrons' heat and a film's interfaces are left out.", "known_error": "It usually reads low, and it failed its check on changes. For about 35 chalcogenide glasses and films at room temperature, it gave a median of about 0.75 of the measured value, and 0.6 to 1.15 for eight in ten. Most bulk selenides read about 0.7, as did Ge₂Sb₂Te₅, the best-measured film, while one laboratory's films and two Te-rich glasses mostly read high. It followed the changes among bulk Ge–Ga–Se glasses, but among like tellurides it did worse than assuming none. Other temperatures are unchecked, and many such glasses soften or crystallise below 600 K.", "numerical_tests": "In tests on about ten chalcogenide cells, another k-point moved the value at 300 K by up to 4%, and the recommended 500 eV by about 1% at most. Leaving out the Born charges' forces lowered it by 2 to 6%. VASP's force constants, with our own sum, gave 7% more in one cell. Twice the atoms moved GeSe₂'s by −1 ± 3%.", "cautions": ["Some of these results are doubtful; see the notes after them."], "at_300_k_w_per_m_k": 0.155, "its_standard_error_over_the_cells": 0.004, "by_cell_at_300_k_w_per_m_k": {"1": 0.143, "2": 0.152, "3": 0.149, "4": 0.166, "5": 0.152, "6": 0.165}, "thermal_diffusivity_at_300_k_mm2_per_s": 0.114, "by_temperature_w_per_m_k": {"100 K": 0.137, "150 K": 0.147, "200 K": 0.151, "250 K": 0.153, "300 K": 0.155, "400 K": 0.156, "500 K": 0.157, "600 K": 0.157}, "notes_on_the_results": {"cautions": ["In cell 5, some interpolated modes away from Γ are imaginary, and are left out."]}}, "minimum_thermal_conductivity": {"method": "Cahill and Pohl's formula, for comparison, with the speeds of sound from Voigt's averages of VASP's r²SCAN+rVV10 elastic constants. For those a learned potential proposed how the ions follow a strain.", "known_error": "It reads high. For about 35 chalcogenides, the value at 300 K was a median 1.3 times the measured one, and 1.1 to 2.1 for eight in ten. Such cells' Young's moduli average about 14% under the measured ones, so the speeds are probably a little low.", "longitudinal_and_transverse_speeds_km_per_s": [2.21, 1.15], "at_300_k_w_per_m_k": 0.26, "at_high_temperature_w_per_m_k": 0.27}, "thermodynamics": {"method": "Our harmonic sums over the same r²SCAN+rVV10 modes of our DFT code, at constant volume.", "known_error": "They weren't checked against measurements. They leave out anharmonicity, expansion, the glass transition and the configurational entropy.", "heat_capacity_j_per_g_k": {"100 K": 0.225, "150 K": 0.269, "200 K": 0.289, "250 K": 0.301, "300 K": 0.307, "400 K": 0.314, "500 K": 0.317, "600 K": 0.319}, "vibrational_entropy_at_300_k_j_per_k_and_mole_of_atoms": 41.8, "zero_point_energy_mev_per_atom": 26.2}, "vibrations": {"method": "Our sums over the same harmonic r²SCAN+rVV10 modes and Allen–Feldman diffusivities of our DFT code, with the cells pooled. A participation ratio is 1 where all atoms share a mode's energy equally.", "known_error": "They weren't checked against measurements. In four cells of various glasses, VASP's wavenumbers agreed within about 5 cm⁻¹ (root mean square). So small a cell describes the lowest band poorly, and overstates a localised mode's participation ratio.", "columns": ["per cent of the modes", "their mean diffusivity in mm²/s", "per cent of the conductivity at 300 K", "their mean participation ratio at Γ", "per cent of the infrared intensity at Γ, by the Born charges of cells 1, 2, 4, 5 and 6"], "by_wavenumber_per_cm": {"0 to 20": [3.0, 0.424, 11.9, 0.44, 0.2], "20 to 40": [9.4, 0.275, 23.8, 0.49, 1.4], "40 to 60": [10.6, 0.202, 19.7, 0.47, 1.6], "60 to 80": [10.4, 0.151, 14.3, 0.45, 2.9], "80 to 100": [9.5, 0.113, 9.7, 0.42, 2.8], "100 to 120": [8.5, 0.084, 6.4, 0.37, 2.9], "120 to 140": [5.5, 0.044, 2.1, 0.25, 2.5], "140 to 160": [3.1, 0.017, 0.5, 0.13, 1.8], "160 to 180": [0.7, 0.006, 0.0, 0.05, 2.3], "180 to 200": [1.9, 0.015, 0.2, 0.08, 10.6], "200 to 220": [6.9, 0.04, 2.3, 0.18, 32.0], "220 to 240": [11.0, 0.045, 4.1, 0.27, 20.9], "240 to 260": [10.9, 0.034, 3.1, 0.26, 9.5], "260 to 280": [7.8, 0.028, 1.7, 0.19, 7.1], "280 to 300": [1.1, 0.01, 0.1, 0.08, 1.5], "300 to 320": [0.1, 0.0, 0.0, 0.03, 0.1]}}, "dielectric_response": {"method": "Perturbation theory in r²SCAN+rVV10 by our DFT code, on one shifted k-point, with the ions' part from the harmonic modes at Γ. One soft mode can dominate that part in a cell, so these are medians over cells 1, 2, 4, 5 and 6.", "known_error": "These weren't checked against measurements, and defect levels in a quenched cell's gap can inflate them. In 99 chalcogenide cells the electronic constant was a median 6% above that of a method in VASP, and the static one 9%. In cells 1, 4 and 5, the program warned that the k-points may be too few for this response.", "electronic_dielectric_constant": 8.55, "static_dielectric_constant": 12.6, "mean_born_charges_e": {"As": 1.58, "Se": -1.2}}, "run_times": ["r²SCAN+rVV10 relaxation, perturbation theory with a field and Allen–Feldman sums in our DFT code, 5 runs (98 to 102 atoms): 1,064 to 1,332 s each on 16 vCPUs (AMD EPYC).", "r²SCAN+rVV10 relaxation, perturbation theory and Allen–Feldman sums in our DFT code (98 atoms): 819 s on 16 vCPUs (AMD EPYC)."]}